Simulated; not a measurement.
{"formula": "LiTaO3", "space_group": "R3c", "property": "the gap in a hybrid whose share of exact exchange follows the crystal's screening", "method": {"name": "a dielectric-dependent hybrid, starting from the crystal as relaxed in r²SCAN", "program": "dft", "run_in": "DD-r²SCANH with spin–orbit coupling", "in_general": "DD-r²SCANH is r²SCAN with a share 1/ε∞ of exact exchange at every range. Elements beyond Ni bring spin–orbit coupling, except beside some lanthanides. Zero-point motion, narrowing wide gaps by up to 1 eV, is omitted. Allowing for both, over 39 solids (Riemelmoser et al., 2026, Nat. Commun. 17, 8323) its mean error was 0.1 eV for gaps under 4.5 eV and 0.4 above. HSE06 rivals it only below 2 eV. The DFT code gives the permittivity and the levels, and our own scripts find the band edges among them.", "caveats": ["This hybrid has no fitted number, but its authors chose r²SCAN as its base by agreement with measured band gaps, and this crystal may have been among those compared."]}, "notes": ["The DFT code calculated the crystal as relaxed in r²SCAN, with no atom moved, in the dielectric-dependent hybrid DD-r²SCANH, which here is r²SCAN with 21.6% exact exchange at every range."], "values": {"band_gap_by_DD-r²SCANH_in_eV": 6.09, "excess_of_the_least_direct_gap_over_the_band_gap_by_DD-r²SCANH_in_eV": 0.02, "electronic_permittivity_by_r²SCAN": 4.62}, "structure": {"cell": {"a": 5.136, "c": 13.8}, "sites": [["Li", "6a", 0, 0, 0], ["Ta", "6a", 0, 0, 0.2168], ["O", "18b", 0.0471, 0.3437, 0.2856]], "relaxed_in": "r²SCAN", "starting_structure": "a measured one from the Crystallography Open Database"}, "notes_on_the_results": {"notes": ["That share is the inverse of the electronic permittivity, which by perturbation theory in r²SCAN is 4.62, the mean of the principal values 4.61, 4.61 and 4.64.", "Band gap in DD-r²SCANH, with spin–orbit coupling: 6.09 eV, indirect, from a point near k = (0, 0, 0.5) to a point near k = (0, 0, 0.06). At their nearest, the two edges' k-points lie 0.20 Å⁻¹ apart. The least direct gap is 6.12 eV, at a point near k = (0, 0, 0.06). Without the coupling the band gap is 6.22 eV. Here k is in the reciprocal axes of the conventional cell."]}, "run_times": {"this_calculation": ["r²SCAN DFPT permittivity and Born charges with their ground state (10 atoms, 108 k-points, further k-points of its own for the field's response): 15 s on 4 vCPUs (AMD EPYC 7R43).", "r²SCAN-based global hybrid single point with band energies (10 atoms, 4×4×4 k-mesh, bands at 3 k-points): 12 s on 16 vCPUs (AMD EPYC).", "r²SCAN-based global hybrid+SOC single point with band energies (10 atoms, 4×4×4 k-mesh, bands at 3 k-points): 43 s on 16 vCPUs (AMD EPYC).", "Together these used 16 vCPU-minutes."]}}